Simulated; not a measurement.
{"formula": "YAgAu2", "space_group": "Fm-3m", "property": "relaxed structure and formation energy", "method": {"name": "r²SCAN", "program": "dft", "known_error": "On alloys and other crystals with few anions or none in our tests, it missed measured formation enthalpies by 0.05 eV per atom and volumes by 1.5% on average. Its competing phases and elements may have used any of our builds. Put on one zero, their energies agreed within 0.13 meV per atom in nine of ten, but about one magnetic run in fifty ended in another state."}, "notes": ["A learned potential took the relaxation's first steps, and DFT finished it. No distortion of lower symmetry was looked for, except any that an order of spins or orbitals brings, so the crystal may be unstable against one.", "The values with spin–orbit coupling rest on a further run, with no atom moved. All the others leave it out.", "The hull is built from a list of measured and predicted phases of these elements, in the same method. Most of those were relaxed by a learned potential and then loosely by DFT, which in a few left the potential's cell as it was.", "In our tests the cohesive energies of 22 transition metals missed by 0.4 eV per atom on average, and a compound carries its elements' errors in proportion.", "The states at the Fermi level are averaged over about 0.1 eV.", "The formation energy is relative to hcp Y (ferromagnetic in r²SCAN, unlike the real metal; the moments lower that metal by about 40 meV per Y atom), fcc Ag and fcc Au.", "Our list of phases has no other structure of this formula, so none was compared."], "values": {"formation_energy_eV_per_atom": -0.635, "energy_above_hull_meV_per_atom": 55, "cohesive_energy_eV_per_atom": 4.09, "band_gap_eV": 0.0, "states_at_fermi_level_per_eV_per_atom": 0.49, "unenhanced_sommerfeld_coefficient_mJ_per_K2_per_mol_of_atoms": 1.15, "density_g_per_cm3": 12.13, "volume_Å3_per_atom": 20.21, "magnetic_order": "none", "formation_energy_with_spin_orbit_eV_per_atom": -0.635, "band_gap_with_spin_orbit_eV": 0.0, "states_at_fermi_level_with_spin_orbit_per_eV_per_atom": 0.44, "dimensions_of_bonding": 3, "is_polar": false, "nearest_neighbours_Å": {"Ag–Au": 2.97, "Y–Au": 2.97}, "neighbours": {"Y": "8 Au at 2.97 Å and 6 Ag at 3.43 Å", "Ag": "8 Au at 2.97 Å and 6 Y at 3.43 Å", "Au": "4 Ag at 2.97 Å, 4 Y at 2.97 Å and 6 Au at 3.43 Å"}, "lowest_mixture_of_other_formulas": [{"formula": "YAu2", "space_group": "I4/mmm", "share_of_atoms": 0.75, "formation_energy_eV_per_atom": -0.919, "structure_is_from": "the Materials Project"}, {"formula": "Ag", "share_of_atoms": 0.25}], "energy_above_that_mixture_meV_per_atom": 55}, "structure": {"cell": {"a": 6.864}, "sites": [["Y", "4a", 0, 0, 0], ["Ag", "4b", 0.5, 0.5, 0.5], ["Au", "8c", 0.25, 0.25, 0.25]], "relaxed_in": "r²SCAN", "before_relaxation": {"source": "a calculated one from the Alexandria database", "space_group": "Fm-3m", "cell": {"a": 6.921}, "sites": [["Y", "4a", 0, 0, 0], ["Ag", "4b", 0.5, 0.5, 0.5], ["Au", "8c", 0.25, 0.25, 0.25]]}}, "notes_on_the_results": {"notes": ["The relaxed crystal is itself among the listed phases, one built by analogy with a form of SmAgAu₂.", "No lower state came from starting with parallel or opposed spins."]}, "run_times": {"relaxation_and_ground_state": ["The learned potential PET-MAD, first guess at the structure, which DFT may not use (4 atoms): 18 s on 4 vCPUs (Intel Xeon).", "r²SCAN single point, 8 runs: from 5 s (4 atoms, 432 k-points, spin-polarised, light settings) to 17 s (8 atoms, 256 k-points, spin-polarised, light settings) on 4 vCPUs, summing to 72 s.", "r²SCAN relaxation, 2 runs (4 atoms, 4 steps): 11 s (8×8×8 k-mesh) and 24 s (14×14×14 k-mesh) on 4 vCPUs (Intel Xeon).", "r²SCAN single point with band energies (4 atoms, 8×8×8 k-mesh, bands at 108 k-points): 7 s on 4 vCPUs (AMD EPYC).", "r²SCAN single point with density of states (4 atoms, 12×12×12 k-mesh): 9 s on 4 vCPUs (AMD EPYC).", "r²SCAN+SOC single point with density of states (4 atoms, 12×12×12 k-mesh): 14 s on 16 vCPUs (Intel Xeon).", "Together these used 13 vCPU-minutes."]}}